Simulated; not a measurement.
{"material": "ZrSe₂ on Mo₀.₅W₀.₅Te₂", "family": "stacked monolayers of transition-metal dichalcogenides", "design": {"first": "Mo0.5W0.5Te2", "second": "ZrSe2"}, "what": "The band offsets of one monolayer on another. The barrier for an electron is the second sheet's conduction edge less the first's, and for a hole the first's valence edge less the second's. Where a sheet's two faces are of different elements, the one named last faces the other sheet. A polar sheet's free structure may be given either way up. No sheet's stability was tested. Structures are Cartesian, in Å.", "method": "Each free sheet is relaxed in r²SCAN+rVV10 within its structure type, after a rough relaxation in PBEsol. Its band edges against the vacuum are HSE06's, with r²SCAN's shift by spin–orbit coupling. A slightly strained common cell, relaxed in r²SCAN+rVV10, adds the dipole that joining makes. It stands for a twisted or incommensurate stack, on which the spacing and binding depend. The sheets' mixing of states and screening of each other are left out, as are excitons, and an alloy is one ordered cell. All is in VASP, without spin polarisation.", "check_against_measurements": {"summary": "Five measured barriers for electrons, all between dichalcogenides of Mo, W or Pt, were missed by 0.07 eV on average, and the difference between two that share a sheet by 0.13 eV, against 0.29 for predicting no change. Three are differences of excitons' energies that neglect their binding, so are probably too small (Baranowski 2017, Catanzaro 2023, Zhao 2024), one is converted from a valence offset (Li 2021, with Goryca 2019's gaps), and the only one from tunnelling spectra was missed by 0.26 eV (Zhang 2025). No polar sheet, no sheet of Zr, Hf or Pd, and no gap or binding energy was checked.", "properties": {"barrier for electrons": {"bar": "missed, with only five measured junctions and four independent changes, where it asks for six of each (their error in a change was 0.13 eV, against 0.29 for predicting none)", "least_change_taken_as_resolved": "0.3 eV"}}, "failed": {"barrier for holes": "an error in a change of 1.12 eV, against a bar of 0.35 and 1.07 for predicting no change, mostly through three doubtful measurements among nine"}}, "warnings": ["The telluride alloy is in its prismatic form. Grown crystals with over about 8% of W are distorted semimetals instead (Rhodes et al., arXiv:1610.02480)."], "caution": "Some of these results are doubtful; see the notes after them.", "first": {"name": "Mo0.5W0.5Te2", "formula": "MoWTe4", "structure_type": "trigonal prisms, with the metals ordered in a 2×2 cell", "edges_against_the_facing_vacuum_eV": {"r2SCAN": {"valence": -4.936, "conduction": -3.776}, "HSE06": {"valence": -5.115, "conduction": -3.632}, "HSE06_with_spin_orbit_shift": {"valence": -4.917, "conduction": -3.631}}, "edges_in_this_cell's_zone": ["K", "K"], "gap_eV": 1.286, "least_direct_gap_eV": 1.286, "vacuum_rise_from_far_to_facing_side_eV": 0.0, "before_relaxing": {"symbols": ["Te", "Mo", "Te", "Te", "Mo", "Te", "Te", "W", "Te", "Te", "W", "Te"], "cell": [[7.1788, 0.0, 0.0], [-3.5894, 6.217023, 0.0], [0.0, 0.0, 17.58497]], "positions": [[0.0, 2.072341, 7.0], [0.0, 0.0, 8.792485], [0.0, 2.072341, 10.58497], [-1.7947, 5.180853, 7.0], [-1.7947, 3.108512, 8.792485], [-1.7947, 5.180853, 10.58497], [3.5894, 2.072341, 7.0], [3.5894, 0.0, 8.792485], [3.5894, 2.072341, 10.58497], [1.7947, 5.180853, 7.0], [1.7947, 3.108512, 8.792485], [1.7947, 5.180853, 10.58497]]}, "relaxed": {"symbols": ["Te", "Mo", "Te", "Te", "Mo", "Te", "Te", "W", "Te", "Te", "W", "Te"], "cell": [[7.086138, -5.8e-05, 0.0], [-3.543119, 6.136863, 0.0], [0.0, 0.0, 17.595592]], "positions": [[-0.000896, 2.045103, 7.0], [0.002971, 0.001715, 8.797796], [-0.000896, 2.045103, 10.595592], [-1.772456, 5.113535, 7.0], [-1.768588, 3.070147, 8.797796], [-1.772456, 5.113535, 10.595592], [3.544124, 2.046201, 7.002349], [-0.003405, 6.134897, 8.797796], [3.544124, 2.046201, 10.593243], [1.772564, 5.114632, 7.002349], [1.768154, 3.066465, 8.797796], [1.772564, 5.114632, 10.593243]]}}, "second": {"name": "ZrSe2", "formula": "ZrSe2", "structure_type": "octahedra, like CdI₂", "edges_against_the_facing_vacuum_eV": {"r2SCAN": {"valence": -5.984, "conduction": -5.126}, "HSE06": {"valence": -6.212, "conduction": -4.981}, "HSE06_with_spin_orbit_shift": {"valence": -6.053, "conduction": -4.978}}, "edges_in_this_cell's_zone": ["Γ", "M"], "gap_eV": 1.075, "least_direct_gap_eV": 1.757, "vacuum_rise_from_far_to_facing_side_eV": -0.0, "before_relaxing": {"symbols": ["Se", "Zr", "Se"], "cell": [[3.8896, 0.0, 0.0], [-1.9448, 3.368492, 0.0], [0.0, 0.0, 17.069465]], "positions": [[0.0, 2.245662, 7.0], [0.0, 0.0, 8.534733], [1.9448, 1.122831, 10.069465]]}, "relaxed": {"symbols": ["Se", "Zr", "Se"], "cell": [[3.796468, 0.0, 0.0], [-1.898234, 3.287837, 0.0], [0.0, 0.0, 17.132523]], "positions": [[-0.0, 2.191892, 7.0], [-0.0, 0.0, 8.566262], [1.898234, 1.095946, 10.132523]]}}, "alignment": "type II or III, which this method doesn't settle. In the free sheets the conduction edge of ZrSe₂ is 0.06 eV below the valence edge of Mo₀.₅W₀.₅Te₂, and with the dipole it is 0.15 eV above", "barriers_from_first_into_second_eV": {"electron": -1.135, "hole": 0.924}, "stack": {"principal_strains": [[-0.0169, -0.0169], [0.0178, 0.0178]], "spacing_A": 3.618, "rigid_binding_meV_per_A2": 15.78, "rise_of_second_sheet_by_the_dipole_eV": 0.213, "before_relaxing": {"symbols": ["Te", "Mo", "Te", "Te", "Mo", "Te", "Te", "W", "Te", "Te", "W", "Te", "Te", "Mo", "Te", "Te", "Mo", "Te", "Te", "W", "Te", "Te", "W", "Te", "Te", "Mo", "Te", "Te", "Mo", "Te", "Te", "W", "Te", "Te", "W", "Te", "Te", "Mo", "Te", "Te", "Mo", "Te", "Te", "W", "Te", "Te", "W", "Te", "Se", "Zr", "Se", "Se", "Zr", "Se", "Se", "Zr", "Se", "Se", "Zr", "Se", "Se", "Zr", "Se", "Se", "Zr", "Se", "Se", "Zr", "Se", "Se", "Zr", "Se", "Se", "Zr", "Se", "Se", "Zr", "Se", "Se", "Zr", "Se", "Se", "Zr", "Se", "Se", "Zr", "Se"], "cell": [[13.932419, 0.0, 0.0], [-6.966312, 12.065887, 0.0], [0.0, 0.0, 24.157115]], "positions": [[-0.000882, 2.010481, 7.0], [0.002921, 0.001686, 8.797796], [-0.000882, 2.010481, 10.595592], [-1.74246, 5.026954, 7.0], [-1.738657, 3.018158, 8.797796], [-1.74246, 5.026954, 10.595592], [3.484141, 2.011589, 7.002349], [-0.003349, 6.031039, 8.797796], [3.484141, 2.011589, 10.593243], [1.742563, 5.028061, 7.002349], [1.738228, 3.014567, 8.797796], [1.742563, 5.028061, 10.593243], [-3.484038, 8.043425, 7.0], [-3.480235, 6.03463, 8.797796], [-3.484038, 8.043425, 10.595592], [-5.225616, 11.059897, 7.0], [-5.221813, 9.051102, 8.797796], [-5.225616, 11.059897, 10.595592], [0.000985, 8.044533, 7.002349], [-3.486506, 12.063983, 8.797796], [0.000985, 8.044533, 10.593243], [-1.740593, 11.061004, 7.002349], [-1.744928, 9.047511, 8.797796], [-1.740593, 11.061004, 10.593243], [6.965328, 2.010481, 7.0], [6.96913, 0.001686, 8.797796], [6.965328, 2.010481, 10.595592], [5.223749, 5.026954, 7.0], [5.227553, 3.018158, 8.797796], [5.223749, 5.026954, 10.595592], [10.450351, 2.011589, 7.002349], [6.96286, 6.031039, 8.797796], [10.450351, 2.011589, 10.593243], [8.708772, 5.028061, 7.002349], [8.704438, 3.014567, 8.797796], [8.708772, 5.028061, 10.593243], [3.482172, 8.043425, 7.0], [3.485974, 6.03463, 8.797796], [3.482172, 8.043425, 10.595592], [1.740593, 11.059897, 7.0], [1.744397, 9.051102, 8.797796], [1.740593, 11.059897, 10.595592], [6.967195, 8.044533, 7.002349], [3.479704, 12.063983, 8.797796], [6.967195, 8.044533, 10.593243], [5.225616, 11.061004, 7.002349], [5.221282, 9.047511, 8.797796], [5.225616, 11.061004, 10.593243], [7.812019, 6.357634, 17.157115], [8.347863, 8.523307, 15.590853], [6.204419, 7.904543, 14.024592], [8.883775, 2.645053, 17.157115], [9.419619, 4.810726, 15.590853], [7.276175, 4.191962, 14.024592], [2.989219, 10.99836, 17.157115], [10.491375, 1.098145, 15.590853], [8.347931, 0.479381, 14.024592], [4.060975, 7.285779, 17.157115], [4.596819, 9.451452, 15.590853], [2.453375, 8.832688, 14.024592], [5.132731, 3.573198, 17.157115], [5.668575, 5.738871, 15.590853], [3.525131, 5.120107, 14.024592], [-0.761825, 11.926505, 17.157115], [6.740331, 2.02629, 15.590853], [4.596888, 1.407527, 14.024592], [0.309931, 8.213924, 17.157115], [0.845775, 10.379597, 15.590853], [-1.297668, 9.760833, 14.024592], [1.381688, 4.501343, 17.157115], [1.917532, 6.667016, 15.590853], [-0.225912, 6.048252, 14.024592], [2.453444, 0.788763, 17.157115], [2.989288, 2.954436, 15.590853], [0.845844, 2.335672, 14.024592], [-3.441112, 9.142069, 17.157115], [-2.905268, 11.307742, 15.590853], [-5.048712, 10.688978, 14.024592], [-2.369356, 5.429489, 17.157115], [-1.833512, 7.595161, 15.590853], [9.955463, 6.976398, 14.024592], [12.634819, 1.716908, 17.157115], [-0.761756, 3.882581, 15.590853], [11.027219, 3.263817, 14.024592], [6.740263, 10.070214, 17.157115], [0.31, 0.17, 15.590853], [5.132663, 11.617123, 14.024592]]}, "relaxed": {"symbols": ["Te", "Mo", "Te", "Te", "Mo", "Te", "Te", "W", "Te", "Te", "W", "Te", "Te", "Mo", "Te", "Te", "Mo", "Te", "Te", "W", "Te", "Te", "W", "Te", "Te", "Mo", "Te", "Te", "Mo", "Te", "Te", "W", "Te", "Te", "W", "Te", "Te", "Mo", "Te", "Te", "Mo", "Te", "Te", "W", "Te", "Te", "W", "Te", "Se", "Zr", "Se", "Se", "Zr", "Se", "Se", "Zr", "Se", "Se", "Zr", "Se", "Se", "Zr", "Se", "Se", "Zr", "Se", "Se", "Zr", "Se", "Se", "Zr", "Se", "Se", "Zr", "Se", "Se", "Zr", "Se", "Se", "Zr", "Se", "Se", "Zr", "Se", "Se", "Zr", "Se"], "cell": [[13.932419, 0.0, 0.0], [-6.966312, 12.065887, 0.0], [0.0, 0.0, 24.337204]], "positions": [[-0.004309, 2.011847, 7.00231], [0.000932, 0.002651, 8.81707], [-0.010153, 2.007635, 10.640738], [-1.744121, 5.027302, 7.00602], [-1.742944, 3.019604, 8.825387], [-1.746231, 5.027365, 10.654342], [3.485579, 2.01473, 7.006315], [-0.004384, 6.031553, 8.828542], [3.479379, 2.015257, 10.643374], [1.74315, 5.029859, 7.00856], [1.734995, 3.01553, 8.824127], [1.740217, 5.027292, 10.651275], [-3.482805, 8.042692, 7.003873], [-3.479344, 6.036988, 8.827421], [-3.481964, 8.050446, 10.646199], [-5.226128, 11.060225, 7.0], [-5.218463, 9.052856, 8.819096], [-5.228827, 11.063641, 10.631813], [0.003398, 8.045131, 7.009072], [-3.485321, 12.067176, 8.821199], [0.004007, 8.046283, 10.652879], [-1.737136, 11.062809, 7.006707], [-1.741861, 9.050386, 8.825796], [-1.739973, 11.067267, 10.64532], [6.963777, 2.009854, 7.00576], [6.971052, 0.003017, 8.827852], [6.963306, 2.010141, 10.65364], [5.222154, 5.025315, 7.005212], [5.227959, 3.01846, 8.827679], [5.225012, 5.025935, 10.651907], [10.450329, 2.012883, 7.006656], [6.964491, 6.029181, 8.824243], [10.448993, 2.007461, 10.644962], [8.711499, 5.028725, 7.007614], [8.703387, 3.01481, 8.826818], [8.71323, 5.030761, 10.648172], [3.479577, 8.040125, 7.004312], [3.486536, 6.03135, 8.827873], [3.486297, 8.037243, 10.648657], [1.73812, 11.057661, 7.004946], [1.746447, 9.04889, 8.828017], [1.741414, 11.05443, 10.650758], [6.970047, 8.043733, 7.003897], [3.478058, 12.062353, 8.822397], [6.975418, 8.046377, 10.634624], [5.225614, 11.060819, 7.003042], [5.222391, 9.043525, 8.819661], [5.227999, 11.055915, 10.631043], [7.81084, 6.356641, 17.336842], [8.347806, 8.523642, 15.801382], [6.197173, 7.903896, 14.27072], [8.88356, 2.644575, 17.337007], [9.419469, 4.80984, 15.801876], [7.274423, 4.190763, 14.259016], [2.985972, 10.998096, 17.336795], [10.490966, 1.098093, 15.803533], [8.349311, 0.48287, 14.259903], [4.058408, 7.287237, 17.336889], [4.596195, 9.45138, 15.802692], [2.447412, 8.838144, 14.260367], [5.132826, 3.573166, 17.336009], [5.668739, 5.73811, 15.801837], [3.524819, 5.122067, 14.259082], [-0.761313, 11.925417, 17.336936], [6.741219, 2.02547, 15.800629], [4.60219, 1.403258, 14.263488], [0.309627, 8.213033, 17.336043], [0.846216, 10.379513, 15.800578], [-1.299654, 9.754592, 14.260397], [1.383362, 4.503951, 17.336297], [1.917258, 6.667452, 15.797147], [-0.224376, 6.048036, 14.255253], [2.453494, 0.790207, 17.336741], [2.989064, 2.955115, 15.801715], [0.852221, 2.338533, 14.267686], [-3.439882, 9.139315, 17.337204], [-2.903503, 11.306863, 15.802631], [-5.046474, 10.684101, 14.275028], [-2.367076, 5.427967, 17.336906], [-1.832843, 7.59436, 15.798417], [-3.980249, 6.969189, 14.26369], [12.634549, 1.7174, 17.337082], [-0.763414, 3.882616, 15.80056], [11.029806, 3.267368, 14.261915], [6.739352, 10.070291, 17.336787], [0.310434, 0.170626, 15.799847], [5.131632, 11.622294, 14.273602]]}}, "notes_on_the_results": {"warnings": ["Whatever its alignment is said to be, the junction has next to no gap, by HSE06's or r²SCAN's edges or at the k-points of the strained stack. Electrons can then cross between the sheets, which the stack's coarse k-mesh counts badly, so the dipole, the barriers and the type of alignment are unreliable."]}, "run_times": ["r²SCAN+rVV10 relaxation of a free sheet in VASP, on 5×5 k-points (12 atoms): 1,898 s on 16 vCPUs (Intel Xeon).", "r²SCAN and HSE06 bands of a free sheet in VASP, on 6×6 k-points (12 atoms): 557 s on 60 vCPUs (Intel Xeon).", "r²SCAN bands of a free sheet with spin–orbit coupling in VASP, on 6×6 k-points (12 atoms): 683 s on 60 vCPUs (Intel Xeon).", "r²SCAN+rVV10 relaxation of a free sheet in VASP, on 8×8 k-points (3 atoms): 303 s on 16 vCPUs (Intel Xeon).", "r²SCAN and HSE06 bands of a free sheet in VASP, on 12×12 k-points (3 atoms): 206 s on 16 vCPUs (AMD EPYC).", "r²SCAN bands of a free sheet with spin–orbit coupling in VASP, on 24×24 k-points (3 atoms): 168 s on 16 vCPUs (AMD EPYC).", "r²SCAN+rVV10 search for the stack's spacing in VASP, on 2×2 k-points (87 atoms): 2,063 s on 60 vCPUs (Intel Xeon).", "r²SCAN+rVV10 relaxation of the stack in VASP, on 2×2 k-points (87 atoms): 1,575 s on 60 vCPUs (Intel Xeon).", "r²SCAN+rVV10 energy and dipole of the stack in VASP, on 2×2 k-points (87 atoms): 2,188 s on 60 vCPUs (Intel Xeon).", "r²SCAN+rVV10 energy and dipole of the stack's lower sheet in VASP, on 2×2 k-points (48 atoms): 1,266 s on 60 vCPUs (AMD EPYC).", "r²SCAN+rVV10 energy and dipole of the stack's upper sheet in VASP, on 2×2 k-points (39 atoms): 1,419 s on 60 vCPUs (Intel Xeon)."]}